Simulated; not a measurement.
{"formula": "CeO2", "space_group": "Fm-3m", "property": "a dopant's or impurity's charge states, levels and formation energy", "of": {"defect": "W on Ce's site"}, "series": ["Guests on Ce's site in CeO2 (Fm-3m)", "W on Ce's site in different crystals"], "results": {"r²SCAN": {"method": {"name": "r²SCAN supercell at one k-point, searched from several starting structures in PBEsol, corrected for its size, and set against HSE06's band edges, with the energies of the states that are stable or nearly so from a larger supercell of 117 atoms", "program": "VASP 6.6.1 for the supercells and the alignment of the band edges, and our DFT code for the host's permittivities, gap in HSE06 and competing phases, with our own scripts for the search, the relaxations and the size correction", "known_error": "As it's run here, against 33 measured levels of 4d and 5d metals on a site (21 in Si or Ge), this method was 0.18 eV off on average, or 14% of the gap (35% at worst), and mostly too high, where guessing mid-gap is 26% off. Any that it didn't find in the gap (5) count as at its edge. That passed our mark. The tests of the method as it's run here weren't blind: the calculation, and our rules for which values count, were refined after results on those cases had been seen, though nothing was fitted to them. Formation energies were checked only for 8 interstitial 3d metals in Si, and were 0.43 eV (16%) from measured ones on average, and mostly too low.", "formation_energies": "They are VASP's, all lowered by 0.51 eV, which is our DFT code's difference from it on single points at a charge of +2, each with its own elements. That is because VASP's PAW files here are lighter. The codes' difference can change with the guest's valence and bonds, so at another charge most of that shift may not apply."}, "values": {"host_band_gap_in_HSE06_eV": 3.63, "stable_charges": [2, 1, 0], "further_charges_may_be_stable": true, "transition_levels": [{"charges": "+2/+1", "rests_on": "the carrier's orbital in the distorted cell without it, which avoids self-interaction", "above_valence_band_eV": 3.15, "below_conduction_band_eV": 0.48, "kind": "electron localised at the defect"}, {"charges": "+1/0", "above_valence_band_eV": null, "below_conduction_band_eV": null}], "formation_energy_with_fermi_level_at_valence_band_top_eV": {"+2": -4.6, "+1": -1.45, "0": null}, "formation_energy_with_fermi_level_in_mid_gap_eV": -0.97, "growth_for_these_energies": {"favours_the_defect": "most", "chemical_potentials_from_elements_at_0_K_eV": {"W": -0.29, "Ce": -4.6}, "in_equilibrium_with": ["solid Ce₂WO₆ from the Materials Project"]}, "unpaired_electrons": {"+2": 0, "+1": 1}, "capture_of_a_carrier": {"charge_before": 1, "captures": "hole", "zero_phonon_line_eV": 3.15, "relaxation_energy_eV": 0.49, "mean_phonon_energy_meV": 63, "huang_rhys_factor": 7.7, "classical_barrier_to_nonradiative_capture_eV": 3.59, "emission_peak_if_radiative_eV": 2.65, "emission_width_at_300_K_eV": 0.45}}, "bader_charges": {"method": "Bader's partition of r²SCAN's density in our DFT code, on VASP's structures and spins, in units of e. They are usually much smaller than formal charges.", "by_the_cell's_charge": {"+3": {"guest": 3.09, "atom_that_it_replaces": 2.41, "nearest_neighbours": [{"element": "O", "count": 4, "mean_charge": -1.11, "in_the_perfect_crystal": -1.2}]}, "+2": {"guest": 3.08, "atom_that_it_replaces": 2.41, "nearest_neighbours": [{"element": "O", "count": 4, "mean_charge": -1.14, "in_the_perfect_crystal": -1.2}]}}}, "second_code": {"method": "Our DFT code repeated the stable states in r²SCAN as single points on VASP's structures and spins, with its own PAW files and its own energies of the elements. It then searched each for a lower electronic state, with the spin free and the atoms held. The structures, the band edges, any change in a larger supercell and any hydrogen-like estimate are taken from the first calculation, so those aren't checked. For a localised carrier only the closed shell at its structure was repeated, since its energy is taken from that.", "levels_above_valence_band": {"(+2/+1)": {"VASP_eV": 3.15, "dft_eV": 3.16, "difference_as_percent_of_the_gap": 0.5}}, "formation_energy_from_the_elements_in_mid_gap": {"dft_eV": 3.34, "difference_as_percent": -13.1}, "search_by_charge": {"+3": "It found no state more than 0.05 eV lower.", "+2": "It found no state more than 0.05 eV lower."}}}, "HSE06": {"method": {"name": "HSE06 supercell at one k-point, with the atoms relaxed from where r²SCAN left them after a search in PBEsol, and corrected for its size, with r²SCAN's changes of energy in a larger supercell of 117 atoms", "program": "Our DFT code, after the semilocal runs in VASP 6.6.1, with our own scripts for the search, the relaxations and the size correction", "known_error": "As it's run here, against 33 measured levels of 4d and 5d metals on a site (21 in Si or Ge), this method was 0.12 eV off on average, or 10% of the gap (32% at worst), and mostly too high, where guessing mid-gap is 26% off. Any that it didn't find in the gap (6) count as at its edge. That passed our mark. The tests of the method as it's run here weren't blind: the calculation, and our rules for which values count, were refined after results on those cases had been seen, though nothing was fitted to them."}, "values": {"host_band_gap_eV": 3.63, "stable_charges": [2, 1, 0], "further_charges_may_be_stable": true, "transition_levels": [{"charges": "+2/+1", "above_valence_band_eV": 3.05, "below_conduction_band_eV": 0.58}, {"charges": "+1/0", "above_valence_band_eV": null, "below_conduction_band_eV": null}], "capture_of_a_carrier": {"charge_before": 1, "captures": "hole", "zero_phonon_line_eV": 3.05, "relaxation_energy_eV": 0.88, "mean_phonon_energy_meV": 63, "huang_rhys_factor": 14.1, "classical_barrier_to_nonradiative_capture_eV": 1.33, "emission_peak_if_radiative_eV": 2.17, "emission_width_at_300_K_eV": 0.61}}}, "DD-RSH-CAM": {"method": {"name": "DD-RSH-CAM supercell at one k-point, with the atoms relaxed from where r²SCAN left them after a search in PBEsol, and corrected for its size, with r²SCAN's changes of energy in a larger supercell of 117 atoms", "program": "Our DFT code, after the semilocal runs in VASP 6.6.1, with our own scripts for the search, the relaxations and the size correction", "known_error": "As it's run here, against 31 measured levels of 4d and 5d metals on a site (21 in Si or Ge), this method was 0.17 eV off on average, or 13% of the gap (32% at worst), and mostly too high, where guessing mid-gap is 25% off. Any that it didn't find in the gap (6) count as at its edge. That passed our mark. It gave no value for 2 more. The tests of the method as it's run here weren't blind: the calculation, and our rules for which values count, were refined after results on those cases had been seen, though nothing was fitted to them."}, "values": {"host_band_gap_eV": 5.13, "stable_charges": [2, 1, 0], "further_charges_may_be_stable": true, "transition_levels": [{"charges": "+2/+1", "above_valence_band_eV": 3.51, "below_conduction_band_eV": 1.63}, {"charges": "+1/0", "above_valence_band_eV": null, "below_conduction_band_eV": null}], "capture_of_a_carrier": {"charge_before": 1, "captures": "hole", "zero_phonon_line_eV": 3.51, "relaxation_energy_eV": 1.08, "mean_phonon_energy_meV": 64, "huang_rhys_factor": 16.9, "classical_barrier_to_nonradiative_capture_eV": 1.36, "emission_peak_if_radiative_eV": 2.43, "emission_width_at_300_K_eV": 0.67}}}}, "formation_energy_from_the_elements_in_mid_gap": {"about": "The guest comes from its element at 0 K, and any atom that it replaces returns to its own, so no compound limits their chemical potentials. The Fermi level is in the middle of HSE06's gap, and each method has its own lowest charge there. The elements have r²SCAN's structures and magnetic orders in each method, but for weak moments and moves worth under 0.05 eV, and any change that r²SCAN found in a larger supercell is added in each. Unless it's noted otherwise, the r²SCAN and rev-vdW-DF2 values are VASP's, shifted by our DFT code's difference from it on single points in r²SCAN. The HSE06 value comes from the same code and supercells as its levels, with no dispersion forces. The rev-vdW-DF2 value comes from single points in VASP on r²SCAN's structures and spins, at each charge within 0.5 eV of the lowest in r²SCAN. HSE06's and rev-vdW-DF2's formation energies haven't been checked against measurements. HSE06's value rests on elemental Ce and W, and a hybrid is poorly suited to a metal with partly filled d bands. The shift of VASP's values is 0.51 eV downwards.", "r²SCAN": {"program": "VASP, shifted towards our DFT code", "charge": 2, "energy_eV": 3.34}, "HSE06": {"program": "our DFT code", "charge": 2, "energy_eV": 3.44, "by_charge_with_fermi_level_at_valence_band_top_eV": {"+2": -0.19, "+1": 2.86}}, "rev-vdW-DF2": {"program": "VASP, shifted towards our DFT code", "charge": 2, "energy_eV": 3.5}, "agreement": {"on_the_sign": "they agree", "spread_eV": 0.16, "spread_as_percent_of_the_mean_size": 5}}, "explaining_quantities": {"about": "These are for the first supercell, and the charges that came out stable, except those whose energy is only an estimate. Each functional relaxes from the last one's structure, and stops once it's predicted to gain under 8 meV more (16 in r²SCAN, after its first step), so distances may be a few hundredths of an Å off its own minimum, or still the last one's. One k-point can split bonds that should be equal, by as much as 6% for a soft centre in a narrow gap, and so a splitting of that size doesn't show a real distortion. A guest's move off its site may be false too. Orbitals are Kohn–Sham ones at the supercell's one k-point, which misses the band edges, and count from that functional's own valence-band top with no correction for the cell's charge, so they aren't transition levels. The nearest atoms needn't all be bonded.", "host_band_edges_on_r²SCAN's_structure_with_the_mean_potentials_aligned": {"r²SCAN": {"valence_band_top_eV": 0.0, "conduction_band_bottom_eV": 2.16}, "HSE06": {"valence_band_top_eV": -0.56, "conduction_band_bottom_eV": 3.07}}, "host_static_permittivity_in_r²SCAN_principal_values": [28.2, 28.2, 28.2], "r²SCAN": {"moments_and_shares": "within VASP's atomic spheres", "nearest_atoms_of_the_replaced_atom_Å": {"O": [2.35, 2.35, 2.35, 2.35, 2.35, 2.35, 2.35, 2.35]}, "by_charge": {"+3": {"is_settled": false, "nearest_atoms_Å": {"O": [1.84, 1.84, 1.84, 1.85, 2.36, 2.4, 2.7, 2.72]}, "guest_off_its_site_Å": 0.15, "largest_move_of_a_host_atom_Å": 0.63, "the_cell's_moment_μB": 1, "moment_on_the_guest_μB": -0.03, "highest_filled_orbital": {"eV": -0.1, "percent_on_the_guest": 0}, "lowest_empty_orbital": {"eV": 0.64, "percent_on_the_guest": 0}}, "+2": {"nearest_atoms_Å": {"O": [1.82, 1.82, 1.83, 1.83, 2.52, 2.55, 2.6, 2.74]}, "guest_off_its_site_Å": 0.05, "largest_move_of_a_host_atom_Å": 0.56, "the_cell's_moment_μB": 0, "highest_filled_orbital": {"eV": -0.1, "percent_on_the_guest": 0}, "lowest_empty_orbital": {"eV": 2.19, "percent_on_the_guest": 0}}, "+1": {"nearest_atoms_Å": {"O": [1.82, 1.83, 1.83, 1.83, 2.49, 2.59, 2.66, 2.68]}, "guest_off_its_site_Å": 0.04, "largest_move_of_a_host_atom_Å": 0.57, "percent_of_the_trapped_carrier_on_the_guest": 0}}}, "HSE06": {"moments_and_shares": "Hirshfeld's and Voronoi's, in our DFT code", "nearest_atoms_of_the_replaced_atom_Å": {"O": [2.35, 2.35, 2.35, 2.35, 2.35, 2.35, 2.35, 2.35]}, "by_charge": {"+3": {"is_settled": false, "nearest_atoms_Å": {"O": [1.81, 1.81, 1.82, 1.83, 2.42, 2.46, 2.77, 2.82]}, "guest_off_its_site_Å": 0.16, "largest_move_of_a_host_atom_Å": 0.67, "the_cell's_moment_μB": 1, "moment_on_the_guest_μB": -0.01, "highest_filled_orbital": {"eV": -0.11, "percent_on_the_guest": 0}, "lowest_empty_orbital": {"eV": 1.97, "percent_on_the_guest": 0}}, "+2": {"nearest_atoms_Å": {"O": [1.81, 1.81, 1.81, 1.81, 2.61, 2.64, 2.7, 2.77]}, "guest_off_its_site_Å": 0.03, "largest_move_of_a_host_atom_Å": 0.57, "the_cell's_moment_μB": 0, "highest_filled_orbital": {"eV": -0.1, "percent_on_the_guest": 0}, "lowest_empty_orbital": {"eV": 3.77, "percent_on_the_guest": 0}}, "+1": {"nearest_atoms_Å": {"O": [1.8, 1.8, 1.81, 1.81, 2.55, 2.6, 2.76, 2.77]}, "guest_off_its_site_Å": 0.06, "largest_move_of_a_host_atom_Å": 0.6, "the_cell's_moment_μB": 1, "moment_on_the_guest_μB": 0.0, "highest_filled_orbital": {"eV": 2.83, "percent_on_the_guest": 0}, "lowest_empty_orbital": {"eV": 3.76, "percent_on_the_guest": 0}}}}, "DD-RSH-CAM": {"moments_and_shares": "Hirshfeld's and Voronoi's, in our DFT code", "nearest_atoms_of_the_replaced_atom_Å": {"O": [2.35, 2.35, 2.35, 2.35, 2.35, 2.35, 2.35, 2.35]}, "by_charge": {"+3": {"is_settled": false, "nearest_atoms_Å": {"O": [1.79, 1.8, 1.81, 1.82, 2.49, 2.52, 2.8, 2.84]}, "guest_off_its_site_Å": 0.13, "largest_move_of_a_host_atom_Å": 0.65, "the_cell's_moment_μB": 1, "moment_on_the_guest_μB": -0.01, "highest_filled_orbital": {"eV": -0.12, "percent_on_the_guest": 0}, "lowest_empty_orbital": {"eV": 2.95, "percent_on_the_guest": 0}}, "+2": {"nearest_atoms_Å": {"O": [1.79, 1.79, 1.8, 1.8, 2.67, 2.69, 2.74, 2.78]}, "guest_off_its_site_Å": 0.03, "largest_move_of_a_host_atom_Å": 0.58, "the_cell's_moment_μB": 0, "highest_filled_orbital": {"eV": -0.15, "percent_on_the_guest": 0}, "lowest_empty_orbital": {"eV": 5.28, "percent_on_the_guest": 0}}, "+1": {"nearest_atoms_Å": {"O": [1.79, 1.79, 1.8, 1.8, 2.61, 2.63, 2.78, 2.79]}, "guest_off_its_site_Å": 0.05, "largest_move_of_a_host_atom_Å": 0.6, "the_cell's_moment_μB": 1, "moment_on_the_guest_μB": 0.0, "highest_filled_orbital": {"eV": 1.9, "percent_on_the_guest": 0}, "lowest_empty_orbital": {"eV": 5.26, "percent_on_the_guest": 1}}}}}, "structure": {"host": {"relaxed_in": "r²SCAN", "relaxed_by": "our DFT code", "cell": {"a": 5.438}, "sites": [["Ce", "4a", 0, 0, 0], ["O", "8c", 0.25, 0.25, 0.25]], "starting_structure": "a measured one from the Crystallography Open Database"}, "defect_in_r²SCAN": {"supercell_vectors_Å": [[-2.719, 5.438, 8.156], [8.156, 5.438, 2.719], [-8.156, 5.438, -2.719]], "the_16_nearest_atoms_from_the_guest_by_charge_Å": {"+3, not settled": [["O", 0.93, -1.19, -1.04], ["O", -1.07, -1.19, 0.92], ["O", -1.15, 0.9, -1.13], ["O", 1.11, 0.94, 1.14], ["O", 1.36, 1.33, -1.4], ["O", -1.42, 1.33, 1.41], ["O", 1.49, -1.68, 1.51], ["O", -1.55, -1.68, -1.47], ["Ce", 2.69, 2.59, -0.06], ["Ce", -2.74, 2.59, 0.07], ["Ce", -0.06, 2.61, 2.76], ["Ce", 0.02, 2.62, -2.77], ["Ce", 2.71, -0.07, -2.72], ["Ce", 2.7, -0.24, 2.76], ["Ce", -2.77, -0.09, 2.71], ["Ce", -2.81, -0.15, -2.77]], "+2": [["O", 1.01, -1.08, -1.07], ["O", -1.07, -1.08, 1.01], ["O", -1.1, 0.98, -1.08], ["O", 1.07, 1.02, 1.08], ["O", 1.42, 1.46, -1.47], ["O", -1.47, 1.47, 1.47], ["O", 1.48, -1.55, 1.46], ["O", -1.58, -1.62, -1.55], ["Ce", 2.68, 2.69, -0.08], ["Ce", -2.73, 2.69, 0.05], ["Ce", 2.71, -0.11, 2.73], ["Ce", 2.71, 0.03, -2.73], ["Ce", -2.76, 0.03, 2.71], ["Ce", 0.05, -2.78, 2.69], ["Ce", -0.09, 2.73, 2.76], ["Ce", -0.1, -2.78, -2.73]], "+1": [["O", -1.04, -1.04, 1.08], ["O", 1.03, 1.01, 1.12], ["O", -1.11, 1.05, -1.02], ["O", 1.08, -1.08, -1.02], ["O", 1.42, 1.47, -1.42], ["O", -1.48, -1.51, -1.5], ["O", -1.52, 1.52, 1.56], ["O", 1.52, -1.58, 1.54], ["Ce", 2.72, 0.05, -2.69], ["Ce", 2.7, 2.71, -0.02], ["Ce", -0.1, -2.76, -2.67], ["Ce", -2.73, 2.72, 0.11], ["Ce", -2.75, -0.11, -2.71], ["Ce", 0.04, 2.75, -2.72], ["Ce", 2.72, -0.09, 2.78], ["Ce", 0.06, -2.77, 2.75]]}}}, "notes": {"on all the methods": ["Charges from +3 to 0 were calculated, in a supercell of 60 atoms whose images lie 10.2 Å apart. There, at one mean-value k-point, away from Γ, VASP relaxed 38 defect structures with PBEsol, and then, with r²SCAN, the best at each charge that the defect held. A relaxation stops, often at its first step in the second functional, once it is predicted to gain under 4 meV more in the first or 8 meV in the second (16 after its first step), and that gain is counted. One that runs out of steps may have up to 50 meV left. The size correction (after Kumagai and Oba) uses a static permittivity of 28. Of the structures in PBEsol, 24 began from random distortions, at charges of +3 and +2. Where PBEsol left other forms near the best there, the lowest few were relaxed in r²SCAN too. Last, two in PBEsol began from the best structure of a nearby charge. That stage found no clearly lower state that is counted. Since the first supercell's size can decide between close structures, one more of them, at a charge of +3, was relaxed in r²SCAN in a larger one too. No clearly lower state came of that.", "Only the nearest neighbours are listed, so longer bonds may be left out.", "Every value leaves out spin–orbit coupling, which in r²SCAN narrows the host's gap by 0.07 eV (3%). It is strong in the 5d shell of W, so any level or spin that involves that shell is less sure.", "The host was relaxed with its symmetry kept. On a coarser k-mesh that both codes took, VASP's gap with the supercell's PAW files differs from our DFT code's in HSE06 by −0.149 eV (−4.1%), and in DD-RSH-CAM by −0.248 eV (−4.8%). The conduction-band bottom is set by our DFT code's gap, so depths below it from VASP's cells would change by as much against VASP's own.", "DD-RSH-CAM's share of exact exchange comes from the electronic permittivity in r²SCAN, and wasn't made self-consistent. Fitted to the screening in the random-phase approximation on r²SCAN's bands, its inverse range is 1.46 Å⁻¹.", "The search can still miss a lower structure. In 91 settled defects of a random sample, twelve further random starting structures at each charge that they held lowered the least energy at some Fermi level by over 0.1 eV in 11, in r²SCAN's first supercell. The median of those falls was 0.4 eV (17% of the gap), and the largest 1.9 eV. Counting unstable charges too, 27 of 424 states fell by over 0.1 eV. This record's values include no such further random structures.", "To scale any error here, 0.1 eV is 2.8% of this crystal's gap in HSE06. The tests and other runs of ours that the methods' notes cite mostly used earlier builds of the programs."], "on r²SCAN": ["Aligned by the mean electrostatic potential, HSE06's valence-band top lies 0.56 eV below r²SCAN's, and its conduction-band bottom 0.91 eV above r²SCAN's, whose gap is 2.16 eV with the supercell's settings. Unless it is said below, a deep level stays put while those edges move, so its depth changes by that edge's shift.", "With r²SCAN, VASP also relaxed the states that are stable or nearly so in a larger supercell, of 117 atoms whose images lie 12.8 Å apart, and corrected them likewise. That changed their energies by +0.23 eV at +3, +0.12 eV at +2 and +0.14 eV at +1 with the electron trapped. The results include those changes, while the structures and the relaxation that follows a capture are the first cell's. Any other charge takes the change of the nearest one that was repeated without a trapped carrier. Counting from the valence-band top, the first cell alone gave (+3/+2) at 0.49 eV; (+2/+1) at 3.12 eV; (+1/0) not settled. Not all of that is settled. A still larger cell might move (+3/+2) and the formation energy by up to as much again, either way.", "At the level (+2/+1) the electron is localised on a single Ce (one with 8 O neighbours). Its energy is taken from the orbital that it fills, in the distorted cell with that orbital empty, since r²SCAN would spread it out, and moves with the conduction-band bottom from r²SCAN to HSE06. The level (+1/0) isn't given: a further electron may well be held like the one before it, but this method can't show how deeply. It isn't known whether the defect can turn negative.", "At a charge of +2, it has 6 O at 1.82 to 2.55 Å, where Ce had 8 O at 2.35 Å (of which 2 O are now 2.60 to 2.74 Å away). At a charge of +3, with one unpaired electron and 51% of the atoms' spin on one O, it has 6 O at 1.84 to 2.40 Å, where Ce had 8 O at 2.35 Å (of which 2 O are now 2.71 Å away). At a charge of +1 the defect has the localised electron. 93% of its orbital is on one Ce. The Ce's 8 bonds to O, of 2.24 to 2.68 Å, lengthen by between 0.02 and 0.11 Å.", "At a charge of +1 the defect can capture a hole from the valence-band top, which frees 3.15 eV. The atoms then move, by 1.3 amu^½ Å in mass-weighted distance, and give 0.49 eV to phonons, so the emission peaks at 2.65 eV. Of that relaxation, 0.19 eV is the correction for the cell's size, mostly for the ions' polarisation beyond it. The motion and its forces are only those within the cell. By the forces that set off that motion, the phonons' mean energy is 63 meV, and so the Huang–Rhys factor is 7.7. That makes the band 0.42 eV wide at half its height in the cold, and 0.45 eV at 300 K. The two states' parabolas cross 3.6 eV up, which is the classical barrier to capture without light. Any error in HSE06's gap passes into these energies. Stiff modes rule the phonons' mean energy, so the Huang–Rhys factor is a lower bound. This isn't the light of a transition within W's own d or f shells, which wasn't calculated. In our tests of an earlier version of this method in GaN, emission peaks were 0.15 to 0.9 eV too low, or 4 to 26% of its gap.", "Where W has a partly filled d or f shell, its levels are less sure, since r²SCAN misplaces such a shell. Much of the conduction-band bottom lies on Ce, whose 4f levels r²SCAN misplaces, so the defect's levels are less sure than usual.", "These further numbers aren't settled. A state at a charge of 0 isn't counted, since some of the charge is in a band. If it is counted, then by r²SCAN's own states, at +3, +2, +1 and 0, without the trapped one, (+1/0) lies 0.14 eV inside the conduction band. A carrier in a wide orbital is counted from its band edge there, and moves with it from r²SCAN to HSE06. The energy of so spread an electron depends on the cell. At its one k-point, the perfect crystal's lowest empty level lies 0.05 eV above the conduction-band bottom.", "At a charge of +3 the last hole lies on the host, is repelled by the defect, and is bound by less than the valence-band top moves from r²SCAN to HSE06, so that charge isn't counted. By this method an electron also traps itself in the perfect crystal, by 0.25 eV, so no more than the rest of its depth binds it to the defect. Whether a charge more positive than +2 is stable isn't known, since that turns on an energy that this method can't give.", "These numbers aren't settled, and are only for information. With the Fermi level at the valence-band top, the formation energy came out at −4.97 eV at a charge of +3 and 2.12 eV or less at 0. A bound isn't a run's energy, but that of the next charge with a weakly bound carrier added. Counted from the valence-band top, the runs put the level (+3/+2) at 0.38 eV.", "O₂ is taken as no richer than at 1000 K and 1 bar, and all else is at 0 K. With the Fermi level less than 2.30 eV above the valence-band top its energy is below zero, so it would form until it had pushed the Fermi level back.", "HSE06 often makes so wide a gap too narrow, by a few tenths of an eV or, in the widest, by over 2 eV, so levels may lie further from one edge or both than is given, and one just inside the true gap may be missed. The edges' error also passes into the formation energies of charged states, and of those with a shallow or localised carrier.", "The chemical potentials rest on energies at 0 K in r²SCAN, by our DFT code, of the elements, the host and any competing phases, each relaxed within its symmetry and searched for lower magnetic states in small cells. Those phases were picked from lists of known and predicted crystals by earlier calculations and learned potentials' estimates, so one may have been missed. Unmeasured cells that seem to be only the host with a little of the guest weren't counted.", "The formation energy depends only on the difference between the two chemical potentials, and other pairs may give the same.", "The potentials depend on a compound of which our lists have no measured structure. If it isn't really so stable, the defect would usually cost less."], "on HSE06": ["Our DFT code then relaxed the perfect cell and four of the defect's structures in HSE06, on the same lattice. The perfect cell's atoms hardly moved. The valence-band top is the perfect cell's highest level, moved by HSE06's step from its k-point to the true top, and the gap of 3.6 eV is HSE06's by our DFT code.", "A charge of +3 isn't counted, since in r²SCAN the last carrier at +3 lies on the host, and is repelled by the defect.", "At each structure's end our DFT code searched for a lower electronic state, with the net spin free. The atoms were held in that search, so it can miss a state that is lower only once they have moved. For the states that count it found none more than 0.03 eV lower.", "With r²SCAN, VASP also relaxed the states that are stable or nearly so in a larger supercell, of 117 atoms whose images lie 12.8 Å apart, and corrected them likewise. That changed their energies by +0.23 eV at +3, +0.12 eV at +2 and +0.14 eV at +1. HSE06 wasn't run in that cell, and its energies at those charges are given the same changes. A still larger cell might move a level by up to as much again, either way. Any other charge takes the change of the nearest one that was repeated without a trapped carrier. Where its own electron is spread and not trapped, that state takes the change of the one without it.", "As the Fermi level rises through the gap, the defect's charge seems to go from +3 to +2, then +1, then 0. (+3/+2) isn't settled, and came out 0.34 eV above the valence-band top and 3.29 eV below the conduction-band bottom. (+2/+1) lies 3.05 eV above the valence-band top and 0.58 eV below the conduction-band bottom. (+1/0) isn't settled: at a charge of 0, a further electron may well be held like the one before it, but this method can't show by how much. It isn't known whether the defect can turn negative.", "Counting from the valence-band top, the study from r²SCAN's energies, in the same gap, has (+3/+2) at 0.38 eV; (+2/+1) at 3.15 eV; (+1/0) not settled. That study's energy at a charge of +1 isn't plain r²SCAN's, whose self-interaction tends to spread a carrier. The trapped electron's energy is taken from its orbital, as calculated in the same structure without that carrier. Not all of that study's levels are settled.", "At a charge of +2, it has 4 O at 1.81 Å, where Ce had 8 O at 2.35 Å (of which 4 O are now 2.61 to 2.77 Å away). At a charge of +3, with one unpaired electron and 71% of the atoms' spin on one O, it has 6 O at 1.81 to 2.46 Å, where Ce had 8 O at 2.35 Å (of which 2 O are now 2.77 to 2.82 Å away). At a charge of +1, with one unpaired electron and 94% of the atoms' spin on one Ce, it has 5 O at 1.80 to 2.55 Å, where Ce had 8 O at 2.35 Å (of which 3 O are now 2.60 to 2.77 Å away).", "The defect's own relaxation in HSE06 gained 0.12 eV at +3, 0.13 eV at +2 and 0.16 eV at +1. With self-interaction taken out, the study in r²SCAN traps an electron 0.48 eV from the conduction-band bottom, at a charge of +1. Methods can differ by half an eV or more on such a carrier, even on one structure.", "At a charge of +1 the defect can capture a hole from the valence-band top, which frees 3.05 eV. The atoms then move, by 1.9 amu^½ Å in mass-weighted distance, and give 0.88 eV to phonons, so the emission peaks at 2.17 eV. Of that relaxation, 0.23 eV is the correction for the cell's size, mostly for the ions' polarisation beyond it. The motion and its forces are only those within the cell. By the forces that set off that motion, the phonons' mean energy is 63 meV, and so the Huang–Rhys factor is 14. That makes the band 0.55 eV wide at half its height in the cold, and 0.61 eV at 300 K. The two states' parabolas cross 1.3 eV up, which is the classical barrier to capture without light. Any error in HSE06's gap passes into these energies. Stiff modes rule the phonons' mean energy, so the Huang–Rhys factor is a lower bound. This isn't the light of a transition within W's own d or f shells, which wasn't calculated. This hybrid's light, as it's calculated here, wasn't checked against measurement.", "Where W has a partly filled d or f shell, its levels are less sure, since its starting structures and spins come from semilocal functionals, and a hybrid too can misplace such a shell. Much of the conduction-band bottom lies on Ce, whose 4f levels r²SCAN misplaces, so the defect's levels are less sure than usual.", "HSE06 often makes so wide a gap too narrow, by a few tenths of an eV or, in the widest, by over 2 eV, so levels may lie further from one edge or both than is given, and one just inside the true gap may be missed.", "The search can miss holes that are trapped on separate anions, and the hybrid was given a further start for them only where its notes say so, on one choice of atoms. So a state with several holes may lie lower than any here, by some tenths of an eV or more, which would move or add levels on the valence band's side."], "on DD-RSH-CAM": ["Our DFT code then relaxed the perfect cell and four of the defect's structures in DD-RSH-CAM, on the same lattice. The perfect cell's atoms hardly moved. The valence-band top is the perfect cell's highest level, moved by DD-RSH-CAM's step from its k-point to the true top, and the gap of 5.1 eV is DD-RSH-CAM's by our DFT code. DD-RSH-CAM's share of exact exchange falls from 100% at short range to 15% at long range, which is the inverse of the crystal's electronic permittivity, and is half way between at 0.3 Å. Where a band edge is made of f levels, DD-RSH-CAM's gap can be far too wide. In our tests of CeO₂ and ThO₂, whose f shells are empty, it is 5.0 and 7.3 eV, where HSE06 gives 3.6 and 6.1.", "A charge of +3 isn't counted, since in r²SCAN the last carrier at +3 lies on the host, and is repelled by the defect.", "At each structure's end our DFT code searched for a lower electronic state, with the net spin free. The atoms were held in that search, so it can miss a state that is lower only once they have moved. For the states that count it found none more than 0.03 eV lower.", "With r²SCAN, VASP also relaxed the states that are stable or nearly so in a larger supercell, of 117 atoms whose images lie 12.8 Å apart, and corrected them likewise. That changed their energies by +0.23 eV at +3, +0.12 eV at +2 and +0.14 eV at +1. DD-RSH-CAM wasn't run in that cell, and its energies at those charges are given the same changes. A still larger cell might move a level by up to as much again, either way. Any other charge takes the change of the nearest one that was repeated without a trapped carrier. Where its own electron is spread and not trapped, that state takes the change of the one without it.", "As the Fermi level rises through the gap, the defect's charge seems to go from +3 to +2, then +1, then 0. (+3/+2) isn't settled, and came out 0.84 eV above the valence-band top and 4.29 eV below the conduction-band bottom. (+2/+1) lies 3.51 eV above the valence-band top and 1.63 eV below the conduction-band bottom. (+1/0) isn't settled: at a charge of 0, a further electron may well be held like the one before it, but this method can't show by how much. It isn't known whether the defect can turn negative.", "Counting from the valence-band top, the study from r²SCAN's energies, in HSE06's gap of 3.6 eV, has (+3/+2) at 0.38 eV; (+2/+1) at 3.15 eV; (+1/0) not settled. That puts (+3/+2) 3.25 eV and (+2/+1) 0.48 eV below HSE06's conduction-band bottom. That study's energy at a charge of +1 isn't plain r²SCAN's, whose self-interaction tends to spread a carrier. The trapped electron's energy is taken from its orbital, as calculated in the same structure without that carrier. Not all of that study's levels are settled.", "At a charge of +2, it has 4 O at 1.80 Å, where Ce had 8 O at 2.35 Å (of which 4 O are now 2.67 to 2.78 Å away). At a charge of +3, with one unpaired electron and 77% of the atoms' spin on one O, it has 6 O at 1.79 to 2.52 Å, where Ce had 8 O at 2.35 Å (of which 2 O are now 2.80 to 2.84 Å away). At a charge of +1, with one unpaired electron and 97% of the atoms' spin on one Ce, it has 4 O at 1.80 Å, where Ce had 8 O at 2.35 Å (of which 4 O are now 2.61 to 2.79 Å away).", "The defect's own relaxation in DD-RSH-CAM gained 0.34 eV at +3, 0.36 eV at +2 and 0.41 eV at +1. With self-interaction taken out, the study in r²SCAN traps an electron 0.48 eV from the conduction-band bottom, at a charge of +1. Methods can differ by half an eV or more on such a carrier, even on one structure.", "At a charge of +1 the defect can capture a hole from the valence-band top, which frees 3.51 eV. The atoms then move, by 2.0 amu^½ Å in mass-weighted distance, and give 1.08 eV to phonons, so the emission peaks at 2.43 eV. Of that relaxation, 0.25 eV is the correction for the cell's size, mostly for the ions' polarisation beyond it. The motion and its forces are only those within the cell. By the forces that set off that motion, the phonons' mean energy is 64 meV, and so the Huang–Rhys factor is 17. That makes the band 0.62 eV wide at half its height in the cold, and 0.67 eV at 300 K. The two states' parabolas cross 1.4 eV up, which is the classical barrier to capture without light. Any error in DD-RSH-CAM's gap passes into these energies. Stiff modes rule the phonons' mean energy, so the Huang–Rhys factor is a lower bound. This isn't the light of a transition within W's own d or f shells, which wasn't calculated. This hybrid's light, as it's calculated here, wasn't checked against measurement.", "Where W has a partly filled d or f shell, its levels are less sure, since its starting structures and spins come from semilocal functionals, and a hybrid too can misplace such a shell. Much of the conduction-band bottom lies on Ce, whose 4f levels r²SCAN misplaces, so the defect's levels are less sure than usual.", "The search can miss holes that are trapped on separate anions, and the hybrid was given a further start for them only where its notes say so, on one choice of atoms. So a state with several holes may lie lower than any here, by some tenths of an eV or more, which would move or add levels on the valence band's side."]}, "run_times": ["HSE06 single point, with a search for lower states, in our DFT code, 2 runs (60 atoms): 368 to 465 s each on 8 vCPUs (AMD EPYC, Intel Xeon).", "HSE06 relaxation, with a search for lower states, in our DFT code, 6 runs (60 atoms): 157 to 4,121 s each on 8 vCPUs (AMD EPYC, Intel Xeon).", "HSE06 band edges of the host in our DFT code (3 atoms): 9 s on 16 vCPUs (AMD EPYC).", "DD-RSH-CAM single point, with a search for lower states, in our DFT code, 2 runs (60 atoms): 678 to 804 s each on 8 vCPUs (AMD EPYC, Intel Xeon).", "DD-RSH-CAM relaxation, with a search for lower states, in our DFT code, 6 runs (60 atoms): 226 to 14,393 s each on 8 vCPUs (AMD EPYC, Intel Xeon).", "DD-RSH-CAM band edges of the host in our DFT code (3 atoms): 10 s on 16 vCPUs (AMD EPYC).", "HSE06 single point of a reference in our DFT code, 2 runs (1 atoms): 19 to 25 s each on 8 vCPUs (AMD EPYC).", "r²SCAN single point, with a search for lower states, in our DFT code, 4 runs (60 atoms): 41 to 136 s each on 8 vCPUs (AMD EPYC, Intel Xeon).", "r²SCAN single point of a reference in our DFT code, 2 runs (1 atoms): 3 to 4 s each on 8 vCPUs (AMD EPYC).", "G₀W₀ of the host in our DFT code (3 atoms): 9 s on 16 vCPUs (AMD EPYC).", "G₀W₀ of a doped supercell in our DFT code (60 atoms): 179 s on 16 vCPUs (Intel Xeon)."]}